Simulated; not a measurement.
{"formula": "Ba2Ag3ZnSn4", "space_group": "P-4m2", "property": "optical response and colour of a metal", "method": {"name": "r²SCAN", "program": "dft", "known_error": "In our tests on 21 metals, its reflectance near 633 nm missed the measured one by 4 percentage points in the median, but by 19 to 28 in copper, TiN and AuAl₂, and in an earlier test by 38 in VN."}, "notes": ["The spectrum is that of independent particles, without local fields or spin–orbit coupling. The free electrons' damping isn't calculated, but taken as 0.1 eV. The transitions between bands are smeared by 0.1 eV, and their lifetimes, which would smooth peaks and dips, are left out.", "A reflectance is a flat surface's at normal incidence, and the colour is that of its mirror reflection in daylight. They and ε are means over polarisations. The film is free-standing and has that mean ε, and the sunlight is AM1.5G. The sphere is far smaller than the wavelength, and a value for a range is a mean over photon energy. The dip is the lowest clear local minimum from 390 to 750 nm, and its place is only rough.", "r²SCAN puts the filled d bands of Ag too high, so any transitions from them begin too low, in a true metal by some tenths of an eV.", "The lowest plasmon is taken as the first energy at which ε₁ rises through zero with an ε₂ under 2, or under 5 if that zero is sharp. The strongest peak of energy loss can lie far higher. Over 8 eV ε₁ often grazes zero, so the plasmon can be many eV wide, and another zero could have counted. Its energy hasn't been tested against measurement."], "values": {"unscreened_plasma_energy_of_free_electrons_eV": 4.73, "least_unscreened_plasma_energy_over_polarisations_eV": 3.07, "polarisation_of_plasmon_and_onset": "across c", "lowest_plasmon_eV": 10.98, "interband_onset_eV": null, "reflectance_percent": {"450 nm": 50, "550 nm": 47, "633 nm": 42, "650 nm": 44}, "permittivity_at_633_nm": {"ε1": 1.0, "ε2": 9.5}, "dip_in_reflectance": {"wavelength_nm": 610, "reflectance_percent": 41}, "interband_ε2": {"0.5 eV": 50, "0.75 eV": 29, "1 eV": 20, "1.25 eV": 15, "1.5 eV": 11, "2 eV": 9.5, "3 eV": 11, "5 eV": 5.4}, "colour_CIELAB": {"L*": 73, "a*": -3, "b*": -4, "C*": 5}, "sunlight_absorbed_by_an_opaque_piece_percent": 42, "daylight_through_a_10_nm_film_percent": 33, "width_of_hyperbolic_range_eV": 0.0, "absorption_of_a_small_sphere_in_water_um2_per_um3": {"400 to 700 nm": 19, "700 to 1350 nm": 8.7}, "mean_interband_ε2_from_800_to_2500_nm": 23}, "structure": {"cell": {"a": 4.758, "c": 11.708}, "sites": [["Ba", "2g", 0, 0.5, 0.2429], ["Ag", "1a", 0, 0, 0], ["Ag", "2g", 0, 0.5, 0.6363], ["Zn", "1b", 0.5, 0.5, 0], ["Sn", "1c", 0.5, 0.5, 0.5], ["Sn", "1d", 0, 0, 0.5], ["Sn", "2g", 0, 0.5, 0.8739]], "relaxed_in": "r²SCAN", "starting_structure": "a calculated one from the Alexandria database"}, "ground_state": {"method": "r²SCAN", "program": "dft", "energy_above_hull_meV_per_atom": 16, "magnetic_order": "none"}, "notes_on_the_results": {"notes": ["The free electrons' plasma energy is 4.73 eV (5.4 across c and 3.1 along c). The plasmon is given for light polarised across c, where the crystal conducts best. That polarisation's ε₁ first rises through zero at 2.04 eV, but with an ε₂ of 10 that is too damped to count as a plasmon. The lowest zero that is sharp, or has little loss, is the plasmon at 10.98 eV.", "Up to 8 eV, the mean ε₂ of the transitions between bands has a local peak of 14 at 2.3 eV. For light polarised across c, the ε₂ of the transitions between bands is already over 1 at 0.3 eV, the lowest energy that is looked at, so no onset is given. A clear window, in which it stays under 1 just above the plasmon, is looked for only where the plasmon lies under 5 eV.", "At 633 nm, by axis, ε is −2.0 + 9.9i across c and 7.1 + 8.7i along c. Depending on the polarisation, it reflects 47% across c and 34% along c, a contrast of 13 points.", "Between 0.5 and 5 eV, a small sphere of it in water absorbs with its most prominent peak at 1.92 eV, where its cross-section for each volume is 17 μm² per μm³ and ε is −2.8 + 9.9i for the polarisation that absorbs most. By 5 eV that cross-section has risen further, to 100. The sphere's plasmon needs ε₁ near −3.5 and a small ε₂.", "From 2.23 eV to 3.39 eV, ε₁ is negative for one polarisation and positive for another, and that is the widest of several such stretches. But to count as hyperbolic it has to be larger in size than ε₂ in both, and no such range is 0.05 eV wide. Within that stretch it comes nearest at 2.65 eV, where ε is −2.7 + 14i across c and 2.9 + 14i along c."]}, "run_times": {"this_property": ["r²SCAN single point with independent-particle optics (10 atoms, 256 k-points, 128-point k-mesh for the optics, 157 bands, k·p interpolation between the k-points): 2.2 min on 4 vCPUs (AMD EPYC)."]}}